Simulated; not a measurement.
{"formula": "BaAg4Ge2", "space_group": "Cmmm", "property": "relaxed structure and formation energy", "method": {"name": "r²SCAN", "program": "dft", "known_error": "On alloys and other crystals with few anions or none in our tests, it missed measured formation enthalpies by 0.05 eV per atom and volumes by 1.5% on average. Its competing phases and elements may have used any of our builds. Put on one zero, their energies agreed within 0.13 meV per atom in nine of ten, but about one magnetic run in fifty ended in another state."}, "notes": ["A learned potential took the relaxation's first steps, and DFT finished it. No distortion of lower symmetry was looked for, except any that an order of spins or orbitals brings, so the crystal may be unstable against one.", "The hull is built from a list of measured and predicted phases of these elements, in the same method. Most of those were relaxed by a learned potential and then loosely by DFT, which in a few left the potential's cell as it was.", "In our tests the cohesive energies of 22 transition metals missed by 0.4 eV per atom on average, and a compound carries its elements' errors in proportion.", "The states at the Fermi level are averaged over about 0.1 eV.", "A label such as Ag1 counts that element's sites, in the structure's order.", "The formation energy is relative to bcc Ba, fcc Ag and diamond Ge.", "Our list of phases has no other structure of this formula, so none was compared."], "values": {"formation_energy_eV_per_atom": -0.22, "energy_above_hull_meV_per_atom": 51, "cohesive_energy_eV_per_atom": 3.26, "band_gap_eV": 0.0, "states_at_fermi_level_per_eV_per_atom": 0.37, "unenhanced_sommerfeld_coefficient_mJ_per_K2_per_mol_of_atoms": 0.88, "density_g_per_cm3": 7.88, "volume_Å3_per_atom": 21.49, "magnetic_order": "none", "dimensions_of_bonding": 3, "is_polar": false, "nearest_neighbours_Å": {"Ge–Ge": 2.59, "Ag–Ge": 2.67, "Ba–Ge": 3.51}, "neighbours": {"Ba": "8 Ge at 3.51 Å and 8 Ag (4 at 3.52 and 4 at 3.53 Å)", "Ag1": "2 Ge at 2.69 Å, 8 Ag (2 at 2.89, 2 at 2.90 and 4 at 3.26 Å) and 2 Ba at 3.52 Å", "Ag2": "3 Ge (2 at 2.67 and 1 at 3.12 Å), 8 Ag (2 at 2.89, 2 at 2.90 and 4 at 3.26 Å) and 2 Ba at 3.53 Å", "Ge": "1 Ge at 2.59 Å, 5 Ag (2 at 2.67, 2 at 2.69 and 1 at 3.12 Å) and 4 Ba at 3.51 Å"}, "lowest_mixture_of_other_formulas": [{"formula": "Ag", "share_of_atoms": 0.571}, {"formula": "BaGe2", "space_group": "Pnma", "share_of_atoms": 0.429, "formation_energy_eV_per_atom": -0.631, "structure_is_from": "the Materials Project"}], "energy_above_that_mixture_meV_per_atom": 51}, "structure": {"cell": {"a": 4.595, "b": 14.159, "c": 4.625}, "sites": [["Ba", "2a", 0, 0, 0], ["Ag", "4i", 0, 0.3121, 0], ["Ag", "4j", 0, 0.1881, 0.5], ["Ge", "4j", 0, 0.4085, 0.5]], "relaxed_in": "r²SCAN", "before_relaxation": {"source": "a calculated one from the Alexandria database", "space_group": "Cmmm", "cell": {"a": 4.642, "b": 14.261, "c": 4.672}, "sites": [["Ba", "2a", 0, 0, 0], ["Ag", "4i", 0, 0.3129, 0], ["Ag", "4j", 0, 0.1879, 0.5], ["Ge", "4j", 0, 0.4082, 0.5]]}}, "notes_on_the_results": {"notes": ["The relaxed crystal is itself among the listed phases, one from Alexandria.", "No lower state came from starting with parallel or opposed spins."]}, "run_times": {"relaxation_and_ground_state": ["The learned potential PET-MAD, first guess at the structure, which DFT may not use (7 atoms): 10 s on 4 vCPUs (AMD EPYC).", "r²SCAN single point, 14 runs: from 7 s (7 atoms, 216 k-points, light settings) to 53 s (14 atoms, 135 k-points, spin-polarised, light settings) on 4 vCPUs, summing to 4.7 min.", "r²SCAN relaxation (7 atoms, 280 k-points, 4 steps): 36 s on 4 vCPUs (Intel Xeon Platinum 8259CL).", "r²SCAN relaxation (7 atoms, 576 k-points, 4 steps): 3 s on one H100 GPU.", "r²SCAN single point with band energies (7 atoms, 288 k-points, bands at 262 k-points): 20 s on 4 vCPUs (Intel Xeon 6975P-C).", "Together these used 23 vCPU-minutes and 3 s of an H100."]}}